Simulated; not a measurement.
{"formula": "C18H48GeSi3Sn", "space_group": "R3", "property": "orbital make-up of the electronic states", "method": {"name": "r²SCAN+rVV10, with Löwdin's projections of the states", "program": "our DFT code", "known_error": "In our tests on 61 crystals, our DFT code and VASP agreed within 0.05 eV on a centre and 1 point on a share nine times in ten, but another choice of orbitals often changes a share by 10 to 60% of itself, and typically moves a centre by 0.1 eV, or by 0.3 for an early metal's d and 0.7 for a metal's p."}, "notes": ["Our DFT code projects the states on free atoms' orbitals, made orthogonal by Löwdin's method, and our own script averages over energy, so counts and shares are approximate.", "A shell's centre is the mean energy of the middle 80% of its filled states, over all its element's atoms, and its marks are the means around their 10% and 90% points. Its count includes its share of the bonds, so a formally empty shell has one too.", "The shares of the highest filled and the lowest empty state are means over any states that are degenerate with them. Those within 0.3 eV can differ, since a flatter band nearby can outweigh that state.", "These states are calculated without spin–orbit coupling, which would split Sn 5p.", "The remaining notes are on the crystal's structure and ground state.", "In a crystal of molecules, the gap in r²SCAN+rVV10 was typically 35 to 45% narrower than by G₀W₀ in our tests."], "caution": "Some of these results are doubtful; see the notes after them.", "structure": {"cell": {"a": 14.443, "c": 10.913}, "sites": [["Sn", "3a", 0, 0, -0.0003], ["Ge", "3a", 0, 0, 0.2386], ["Si", "9b", 0.0562, 0.8822, 0.3167], ["C", "9b", 0.0228, 0.1523, 0.9297], ["C", "9b", 0.0235, 0.8596, 0.4846], ["C", "9b", 0.0549, 0.1702, 0.795], ["C", "9b", 0.0583, 0.2629, 0.296], ["C", "9b", 0.0941, 0.6793, 0.9056], ["C", "9b", 0.1758, 0.4305, 0.6181], ["H", "9b", -0.0048, 0.1062, 0.7373], ["H", "9b", -0.0105, 0.4371, 0.9948], ["H", "9b", 0.01, 0.7535, 0.1425], ["H", "9b", 0.0098, 0.6947, 0.2845], ["H", "9b", 0.0404, 0.268, 0.1997], ["H", "9b", 0.0434, 0.8683, 0.7778], ["H", "9b", 0.0532, 0.9348, 0.5343], ["H", "9b", 0.0599, 0.8164, 0.5255], ["H", "9b", 0.0616, 0.2451, 0.7622], ["H", "9b", 0.0877, 0.2145, 0.9847], ["H", "9b", 0.0994, 0.4168, 0.0146], ["H", "9b", 0.0998, 0.3636, 0.5854], ["H", "9b", 0.1439, 0.7662, 0.9101], ["H", "9b", 0.1879, 0.125, 0.4995], ["H", "9b", 0.1838, 0.4168, 0.7149], ["H", "9b", 0.1865, 0.7602, 0.5691]], "relaxed_in": "r²SCAN+rVV10", "starting_structure": "a measured one from the Crystallography Open Database"}, "values": {"filled_shells": {"Sn 5s": {"electrons_per_atom": 1.2, "centre_eV": -5.76, "lower_mark_eV": -10.2, "upper_mark_eV": -3.3}, "Sn 5p": {"electrons_per_atom": 2.0, "centre_eV": null, "lower_mark_eV": null, "upper_mark_eV": -0.1}, "Ge 4s": {"electrons_per_atom": 1.3, "centre_eV": -7.33, "lower_mark_eV": -8.6, "upper_mark_eV": -3.9}, "Ge 4p": {"electrons_per_atom": 3.1, "centre_eV": -1.07, "lower_mark_eV": -5.8, "upper_mark_eV": -0.1}, "Si 3p": {"electrons_per_atom": 2.1, "centre_eV": null, "lower_mark_eV": null, "upper_mark_eV": -0.4}, "C 2p": {"electrons_per_atom": 3.5, "centre_eV": -4.16, "lower_mark_eV": -6.7, "upper_mark_eV": -1.7}, "H 1s": {"electrons_per_atom": 0.6, "centre_eV": -4.43, "lower_mark_eV": -7.7, "upper_mark_eV": -2.4}}, "shares_within_0.3_eV_of_the_valence_band_top_percent": {"C 2p": 37, "Ge 4p": 21, "Sn 5p": 16, "H 1s": 12, "Si 3p": 10, "the rest": 4}, "shares_within_0.3_eV_of_the_conduction_band_bottom_percent": {"H 1s": 39, "C 2p": 9, "Si 3p": 3, "Sn 5p": 2, "Sn 5s": 2, "Ge 4p": 1, "Ge 4s": 1, "the rest": 43}, "shares_of_the_highest_filled_state_percent": {"C 2p": 45, "H 1s": 14, "Ge 4p": 14, "Sn 5p": 13, "Si 3p": 11, "the rest": 4}, "shares_of_the_lowest_empty_state_percent": {"H 1s": 44, "C 2p": 9, "Sn 5s": 1, "the rest": 45}}, "ground_state": {"method": "r²SCAN+rVV10", "program": "our DFT code", "energy_above_hull_meV_per_atom": 72, "magnetic_order": "none"}, "notes_on_the_results": {"notes": ["Part of Sn 5p lies far down, among the s bands, which pull its lower mark down to −10.0 eV, and can pull its centre too, which comes out at −1.74 eV, so neither is given as a value.", "Part of Si 3p lies far down, among the s bands, which pull its lower mark down to −11.7 eV, and can pull its centre too, which comes out at −3.68 eV, so neither is given as a value.", "Energies are from the valence-band top, and states are counted down to −12 eV, or −17 for Sn 5s, Sn 5p, Ge 4s, Ge 4p, Si 3p and C 2p. A shell may have gaps between its marks, so its centre is a mean and needn't be a level. Weight in a distant band can pull a mark far out, and the centre too.", "The rest of the states lies in shells that aren't named, such as most elements' outer s, or in no orbital, as between the atoms. At the conduction-band bottom it is so large that the named shells are a poor description."]}, "run_times": {"this_property": ["Our DFT code, r²SCAN+rVV10 single point with density of states (71 atoms, 3×3×3 k-mesh, 7×7×7 k-mesh for the density of states): 2.2 min on 16 vCPUs (AMD EPYC)."]}}